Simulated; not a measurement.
{"formula": "Ca3Ga3TaSi2O14", "space_group": "P321", "property": "Bader charges", "method": {"name": "r²SCAN, with Bader's analysis of the density", "program": "our DFT code", "known_error": "In our tests on over 100 crystals, our DFT code's and VASP's mean charges of an element differed by 0.01 e in the median, and by about 0.3 e at most, in perchlorates, where our DFT code's match a calculation with all the electrons."}, "notes": ["Sites are numbered by element in the order of the structure's list, and are given only where an element's atoms differ by 0.05 e or more.", "A Bader charge is not an oxidation state: in a salt it's usually smaller, and in an alloy it also counts how the atoms share the space.", "Our own script averages the atoms' charges, and gives any maximum of the density on a bond between two like atoms of a non-metal or metalloid to those atoms.", "The values leave out spin–orbit coupling.", "The remaining notes are on the crystal's structure and ground state.", "In a wide-gap oxide of Ti, V, Nb, Ta, Mo or W, the gap in r²SCAN is typically 0 to 15% below the measured edge of absorption, by our tests."], "values": {"mean_charges_e": {"Ca": 1.66, "Ga": 1.99, "Ta": 3.04, "Si": 3.3, "O": -1.47}, "charges_of_unlike_sites_e": {"O1": -1.64, "O2": -1.33, "O3": -1.56}, "mean_basin_volumes_Å3": {"Ca": 12.4, "Ga": 7.8, "Ta": 8.9, "Si": 2.9, "O": 14.8}}, "structure": {"cell": {"a": 8.105, "c": 4.978}, "sites": [["Ca", "3e", 0.4234, 0, 0], ["Ga", "3f", 0.7448, 0, 0.5], ["Ta", "1a", 0, 0, 0], ["Si", "2d", "1/3", "2/3", 0.5511], ["O", "2d", "1/3", "2/3", 0.2304], ["O", "6g", 0.0846, 0.2252, 0.2361], ["O", "6g", 0.1554, 0.679, 0.6903]], "relaxed_in": "r²SCAN", "starting_structure": "a measured one from the Crystallography Open Database"}, "ground_state": {"method": "r²SCAN", "program": "our DFT code", "energy_above_hull_meV_per_atom": 4, "magnetic_order": "none"}, "run_times": {"this_property": ["Our DFT code, r²SCAN single point with Bader charges (23 atoms, 180 k-points): 49 s on 4 vCPUs (Intel Xeon)."]}}